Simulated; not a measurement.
{"molecule": "PtCp(OH)", "what": "How (cyclopentadienyl)(hydroxo)platinum ionises, takes up an electron and breaks into ions, in the gas", "formula": "C5H6OPt", "ligands": {"Cp": "cyclopentadienyl", "OH": "hydroxo"}, "about": "Each species is calculated as one molecule in vacuum, in its lowest form found. Molecules are chosen to fill series, and some have never been made.", "series": ["The ions of MCp(OH), in the gas", "The ions of Pt(OH)X, in the gas", "The ions of PtCpX, in the gas", "The ions of PtCp₂₋ₙ(OH)ₙ, in the gas", "Ions by the loss of Cp from MCp(OH), in the gas", "Ions by the loss of X from Pt(OH)X, in the gas", "Ions by the loss of Cp from PtCpX, in the gas", "Ions by the loss of OH from MCp(OH), in the gas", "Ions by the loss of OH from Pt(OH)X, in the gas", "Ions by the loss of X from PtCpX, in the gas"], "method": {"program": "PySCF 2.15.1, with density fitting. Our own code converges most of its orbitals, by direct minimisation, moves the atoms, and does some of its sums in a faster order.", "structures": "Relaxed in ωB97X-D3(BJ) and def2-TZVP (def2-SVP on C and H past 12 atoms), with core potentials beyond Kr, and with diffuse s and p functions for an anion. Differences of its forces gave the harmonic vibrations. Hirshfeld's charges and spins rest on spherical, spin-restricted Hartree–Fock atoms in their ground configurations, with fractional fillings.", "search": "A neutral's shapes, conformers and spins were searched with the learned potential OrbMol-v2, and then with DFT. Each ion was relaxed in its likely spins, first in def2-SVP, from the neutral's structure, from forms that the potential proposed and, with up to 8 atoms, from stretched and bent ones. It's the lowest form that any start reached, even if its bonds changed. Other isomers weren't searched for, and may lie lower.", "energies": "Differences of single points on those structures, with all electrons and scalar relativity (X2C), in x2c-TZVPPall with diffuse s, p and d functions (on H, x2c-TZVPall with a diffuse s). Each electronic state is the lowest found in ωB97X-D3(BJ), and the other methods start from it. Open shells are unrestricted, and so is a singlet where that was found to lower it. The main method is ωB97M-V, whose VV10 term is added after convergence, and B2GP-PLYP is a double hybrid. Each species has the spin that is lowest in ωB97M-V, unless all three other functionals put another lower. PBE0, and r²SCAN more so, tend to spread a hole or an extra electron too widely, which makes such ions too stable. An anion counts only if it holds its electron, in ωB97M-V and at its own structure, since the energy of one that doesn't depends on the basis.", "CCSD(T)": "On BHandHLYP's determinant of the same state, in x2c-QZVPPall with diffuse s to f functions (on H, x2c-TZVPPall with diffuse s and p). The empty orbitals are cut to the natural ones with fillings over about 10⁻⁴, and MP2 adds the rest. The valence is correlated, with the outer core of groups 1 to 12 and the filled d shell of groups 13 and 14. It isn't extrapolated to a complete basis.", "shared_terms": "Every method's value includes the same spin–orbit shift, from two-component X2C with Boettger's screening, in a split-valence basis, with 30% exact and 70% non-collinear Slater exchange, whose spin part is scaled where a transition metal's spin would otherwise change. In tests that scaling itself lowered a state by up to 0.14 eV (2% of an ionisation energy), and which states had it isn't recorded. The shift can also miss much of a degenerate level's lowering, which matters most in small radicals of heavy metals. Adiabatic values and thresholds are for 0 K, with the same unscaled zero-point energies. Vertical ones have none. An affinity is positive where the anion lies below the neutral.", "neutrals_whose_search_was_refined_in_PBE0-D3(BJ)_in_dft": ["PtCp(OH)", "Cp", "PtCp", "OH"]}, "checks_against_measurements": ["On 24 measured vertical ionisation energies of transition metals' compounds (d⁰ and d¹⁰ halides and oxides, metallocenes and two carbonyls), ωB97M-V is off by a mean of 0.22 eV (2.3%), which passes the limit of 5% that was set beforehand, as do its trends. It had no case like this one, so this counts as unchecked.", "On 23 measured adiabatic ionisation energies of transition metals' compounds (small oxides, carbonyls, Cp compounds and three monofluorides), ωB97M-V is off by a mean of 0.22 eV (2.9%), which passes the limit of 5% that was set beforehand, as do its trends. It had no case like this one, so this counts as unchecked.", "On 36 measured adiabatic electron affinities of transition metals' compounds (mostly oxides and carbonyls, with only two halides), ωB97M-V is off by a mean of 0.20 eV (9.8%), which passes the limit of 12% that was set beforehand, as do its trends. It had no case like this one, so this counts as unchecked.", "On 14 measured vertical detachment energies (two thirds of them of metal halides' closed-shell anions), ωB97M-V is off by a mean of 0.13 eV (2.7%), but that is too few to judge. It gave no value for 1 more. Its mean signed error is -2.0%, and its largest is 0.22 eV. Its differences between related molecules are 17% off, and 5 of the 5 that are clearly not zero have the right sign. The other methods' mean errors are PBE0-D3(BJ) 11.1% on 14, r²SCAN-D4 15.0% on 14, B2GP-PLYP-D3(BJ) 5.4% on 14, CCSD(T) 1.2% on 14.", "On 16 measured thresholds of dissociative ionisation (of halomethanes, three hydrides and three carbonyls), ωB97M-V is off by a mean of 0.25 eV (2.1%), which passes the limit of 3% that was set beforehand, as do its trends. It had no case like this one, so this counts as unchecked.", "Vertical affinities and the other thresholds have no check of their own."], "check_of_the_search": "120 of these molecules, of up to 25 atoms, were drawn at random and calculated again from other starts, with twice the search. Of 63 main-group ones, 59 kept their ionisation energies and adiabatic affinity within 0.05 eV (about 0.5% of an ionisation energy), and in 1 a value changed by over 0.2 eV or only one search found the ion. Of 57 with a transition metal, 54 kept their ionisation energies and adiabatic affinity within 0.05 eV (about 0.5% of an ionisation energy), and in none a value changed by over 0.2 eV or only one search found the ion.", "check_in_a_second_code": "Psi4 1.11 repeated ωB97M-V's single points for 56 small molecules drawn at random, from its own first guess and with no search for the electronic state. Of 99 adiabatic ionisation energies and affinities, 88 agree within 0.02 eV (about 0.2% of an ionisation energy, or 1% of an affinity), and 9 differ by over 0.1 eV. In 8 of those Psi4's total energies are the higher, as they would be if it stopped in a higher state. The median difference is 0.3 meV. ", "doubts": ["Some of these results are doubtful; see the notes after them."], "ionisation": {"vertical_ionisation_energy": {"eV": {"ωB97M-V": 8.11, "PBE0-D3(BJ)": 7.98, "r²SCAN-D4": 7.87, "B2GP-PLYP-D3(BJ)": 8.15, "CCSD(T)": 8.25}, "agreement": "They agree on its sign, and span 0.38 eV (5% of ωB97M-V's).", "of_which_eV": {"spin–orbit": -0.05}}, "adiabatic_ionisation_energy": {"eV": {"ωB97M-V": 7.34, "PBE0-D3(BJ)": 7.28, "r²SCAN-D4": 7.23, "B2GP-PLYP-D3(BJ)": 7.38, "CCSD(T)": 7.49}, "agreement": "They agree on its sign, and span 0.26 eV (4% of ωB97M-V's).", "of_which_eV": {"zero-point": 0.0, "spin–orbit": -0.01}}, "the_ion's_relaxation_from_the_neutral's_structure_in_ωB97M-V_eV": -0.81, "the_orbital_that_is_emptied_in_ωB97M-V": {"percent_on": {"Pt 5d": 44, "C 2p": 30, "Pt 6s": 18, "O 2p": 6}, "rms_radius_Å": 1.9, "without_that_electron_it_is_a": "doublet"}}, "attachment": {"vertical_electron_affinity": {"eV": {"ωB97M-V": 0.91, "PBE0-D3(BJ)": 0.91, "r²SCAN-D4": 0.9, "B2GP-PLYP-D3(BJ)": 0.85, "CCSD(T)": 0.85}, "agreement": "They agree on its sign, and span 0.06 eV (7% of ωB97M-V's).", "of_which_eV": {"spin–orbit": -0.03}}, "adiabatic_electron_affinity": {"the_ion_is": "rearranged", "eV": {"ωB97M-V": 1.61, "PBE0-D3(BJ)": 1.61, "r²SCAN-D4": 1.66, "B2GP-PLYP-D3(BJ)": 1.47, "CCSD(T)": 1.54}, "agreement": "They agree on its sign, and span 0.19 eV (12% of ωB97M-V's).", "of_which_eV": {"zero-point": 0.1, "spin–orbit": -0.02}}, "anion's_vertical_detachment_energy": {"the_ion_is": "rearranged", "eV": {"ωB97M-V": 2.35, "PBE0-D3(BJ)": 2.26, "r²SCAN-D4": 2.18, "B2GP-PLYP-D3(BJ)": 2.28, "CCSD(T)": 2.36}, "agreement": "They agree on its sign, and span 0.18 eV (8% of ωB97M-V's).", "of_which_eV": {"spin–orbit": -0.14}}, "the_ion's_relaxation_from_the_neutral's_structure_in_ωB97M-V_eV": -0.58, "the_extra_electron's_orbital_in_the_relaxed_anion_in_ωB97M-V": {"percent_on": {"C 2p": 45, "Pt 5d": 43, "O 2p": 10}, "rms_radius_Å": 2.1, "note": "One of the two states is a broken-symmetry singlet, which can make this orbital too local.", "without_that_electron_it_is_a": "singlet"}, "notes": ["PtCp(OH)⁻ has 1 stretched or broken Pt–C bond (3.24 Å).", "A spectrum is unlikely to show the adiabatic value, since that form is so unlike the neutral, and a barrier may lie between them.", "In the search's def2-SVP, the lowest form with the neutral's bonds is a doublet 0.1 eV higher, which may not be a minimum."]}, "breaking": {"a_threshold_is": "The least energy that an electron has to bring, for two parts at rest in their lowest forms. An ion can appear later than that, since no barrier or rate of breaking is calculated, and attachment happens only at the molecule's resonances, which aren't calculated either. A negative threshold means that the step gives out energy. To break a bond into neutrals or an ion pair, an electron usually has to excite the molecule first, which can take several eV more than the energy given. Only the breaks that are listed were calculated, and another, such as one within a ligand or the loss of H2 or HX, may need less.", "breaks": [{"parts": [{"species": "Pt(OH)", "name": "hydroxoplatinum", "spins": {"Pt(OH)": "doublet", "Pt(OH)⁺": "triplet", "Pt(OH)⁻": "singlet"}, "in_ωB97M-V_eV": {"adiabatic ionisation energy": 9.07, "adiabatic electron affinity": 1.7}}, {"species": "Cp", "name": "cyclopentadienyl radical", "spins": {"Cp": "doublet", "Cp⁺": "triplet", "Cp⁻": "singlet"}, "in_ωB97M-V_eV": {"adiabatic ionisation energy": 8.32, "adiabatic electron affinity": 1.78}}], "thresholds": [{"bond dissociation energy at 0 K": "PtCp(OH) → Pt(OH) + Cp", "eV": {"ωB97M-V": 3.28, "PBE0-D3(BJ)": 3.38, "r²SCAN-D4": 3.41, "B2GP-PLYP-D3(BJ)": 3.74, "CCSD(T)": 3.6}, "agreement": "They agree on its sign, and span 0.46 eV (14% of ωB97M-V's).", "of_which_eV": {"zero-point": -0.21, "spin–orbit": -0.1}}, {"dissociative ionisation": "e⁻ + PtCp(OH) → Pt(OH)⁺ + Cp + 2 e⁻", "eV": {"ωB97M-V": 12.35, "PBE0-D3(BJ)": 12.53, "r²SCAN-D4": 12.72, "B2GP-PLYP-D3(BJ)": 13.01, "CCSD(T)": 12.93}, "agreement": "They agree on its sign, and span 0.66 eV (5% of ωB97M-V's).", "of_which_eV": {"zero-point": -0.21, "spin–orbit": -0.07}, "dissociation_energy_of_PtCp(OH)⁺_into_these_in_ωB97M-V_eV": 5.01}, {"dissociative ionisation": "e⁻ + PtCp(OH) → Pt(OH) + Cp⁺ + 2 e⁻", "eV": {"ωB97M-V": 11.6, "PBE0-D3(BJ)": 11.63, "r²SCAN-D4": 11.61, "B2GP-PLYP-D3(BJ)": 11.92, "CCSD(T)": 12.0}, "agreement": "They agree on its sign, and span 0.40 eV (3% of ωB97M-V's).", "of_which_eV": {"zero-point": -0.13, "spin–orbit": -0.1}, "dissociation_energy_of_PtCp(OH)⁺_into_these_in_ωB97M-V_eV": 4.26}, {"dissociative attachment": "e⁻ + PtCp(OH) → Pt(OH)⁻ + Cp", "eV": {"ωB97M-V": 1.58, "PBE0-D3(BJ)": 1.64, "r²SCAN-D4": 1.66, "B2GP-PLYP-D3(BJ)": 1.82, "CCSD(T)": 1.65}, "agreement": "They agree on its sign, and span 0.24 eV (15% of ωB97M-V's).", "of_which_eV": {"zero-point": -0.21, "spin–orbit": 0.03}, "dissociation_energy_of_PtCp(OH)⁻_into_these_in_ωB97M-V_eV": 3.18}, {"dissociative attachment": "e⁻ + PtCp(OH) → Pt(OH) + Cp⁻", "eV": {"ωB97M-V": 1.5, "PBE0-D3(BJ)": 1.65, "r²SCAN-D4": 1.73, "B2GP-PLYP-D3(BJ)": 1.9, "CCSD(T)": 1.79}, "agreement": "They agree on its sign, and span 0.40 eV (27% of ωB97M-V's).", "of_which_eV": {"zero-point": -0.21, "spin–orbit": -0.1}, "dissociation_energy_of_PtCp(OH)⁻_into_these_in_ωB97M-V_eV": 3.1}, {"ion pair": "e⁻ + PtCp(OH) → Pt(OH)⁻ + Cp⁺ + e⁻", "eV": {"ωB97M-V": 9.9, "PBE0-D3(BJ)": 9.89, "r²SCAN-D4": 9.86, "B2GP-PLYP-D3(BJ)": 10.01, "CCSD(T)": 10.05}, "agreement": "They agree on its sign, and span 0.19 eV (2% of ωB97M-V's).", "of_which_eV": {"zero-point": -0.13, "spin–orbit": 0.03}}]}, {"parts": [{"species": "PtCp", "name": "(cyclopentadienyl)platinum", "spins": {"PtCp": "doublet", "PtCp⁺": "singlet", "PtCp⁻": "singlet"}, "in_ωB97M-V_eV": {"adiabatic ionisation energy": 6.94, "adiabatic electron affinity": 1.44}}, {"species": "OH", "name": "hydroxyl radical", "spins": {"OH": "doublet", "OH⁺": "triplet", "OH⁻": "singlet"}, "in_ωB97M-V_eV": {"adiabatic ionisation energy": 12.98, "adiabatic electron affinity": 1.7}}], "thresholds": [{"bond dissociation energy at 0 K": "PtCp(OH) → PtCp + OH", "eV": {"ωB97M-V": 3.83, "PBE0-D3(BJ)": 3.69, "r²SCAN-D4": 3.79, "B2GP-PLYP-D3(BJ)": 3.92, "CCSD(T)": 3.96}, "agreement": "They agree on its sign, and span 0.27 eV (7% of ωB97M-V's).", "of_which_eV": {"zero-point": -0.21, "spin–orbit": 0.05}}, {"dissociative ionisation": "e⁻ + PtCp(OH) → PtCp⁺ + OH + 2 e⁻", "eV": {"ωB97M-V": 10.76, "PBE0-D3(BJ)": 10.81, "r²SCAN-D4": 11.06, "B2GP-PLYP-D3(BJ)": 10.87, "CCSD(T)": 10.93}, "agreement": "They agree on its sign, and span 0.30 eV (3% of ωB97M-V's).", "of_which_eV": {"zero-point": -0.16, "spin–orbit": 0.02}, "dissociation_energy_of_PtCp(OH)⁺_into_these_in_ωB97M-V_eV": 3.43}, {"dissociative ionisation": "e⁻ + PtCp(OH) → PtCp + OH⁺ + 2 e⁻", "eV": {"ωB97M-V": 16.8, "PBE0-D3(BJ)": 16.64, "r²SCAN-D4": 16.78, "B2GP-PLYP-D3(BJ)": 16.84, "CCSD(T)": 16.89}, "agreement": "They agree on its sign, and span 0.25 eV (1% of ωB97M-V's).", "of_which_eV": {"zero-point": -0.25, "spin–orbit": 0.05}, "dissociation_energy_of_PtCp(OH)⁺_into_these_in_ωB97M-V_eV": 9.47}, {"dissociative attachment": "e⁻ + PtCp(OH) → PtCp⁻ + OH", "eV": {"ωB97M-V": 2.39, "PBE0-D3(BJ)": 2.28, "r²SCAN-D4": 2.38, "B2GP-PLYP-D3(BJ)": 2.28, "CCSD(T)": 2.39}, "agreement": "They agree on its sign, and span 0.11 eV (5% of ωB97M-V's).", "of_which_eV": {"zero-point": -0.25, "spin–orbit": 0.09}, "dissociation_energy_of_PtCp(OH)⁻_into_these_in_ωB97M-V_eV": 4.0}, {"dissociative attachment": "e⁻ + PtCp(OH) → PtCp + OH⁻", "eV": {"ωB97M-V": 2.12, "PBE0-D3(BJ)": 2.11, "r²SCAN-D4": 2.17, "B2GP-PLYP-D3(BJ)": 2.18, "CCSD(T)": 2.18}, "agreement": "They agree on its sign, and span 0.07 eV (3% of ωB97M-V's).", "of_which_eV": {"zero-point": -0.21, "spin–orbit": 0.05}, "dissociation_energy_of_PtCp(OH)⁻_into_these_in_ωB97M-V_eV": 3.73}, {"ion pair": "e⁻ + PtCp(OH) → PtCp⁺ + OH⁻ + e⁻", "eV": {"ωB97M-V": 9.06, "PBE0-D3(BJ)": 9.24, "r²SCAN-D4": 9.45, "B2GP-PLYP-D3(BJ)": 9.13, "CCSD(T)": 9.16}, "agreement": "They agree on its sign, and span 0.39 eV (4% of ωB97M-V's).", "of_which_eV": {"zero-point": -0.15, "spin–orbit": 0.02}}]}], "notes": ["In ωB97M-V the lowest dissociative ionisation here is e⁻ + PtCp(OH) → PtCp⁺ + OH + 2 e⁻, at 10.76 eV. It's the lowest in the other methods too.", "In ωB97M-V the lowest dissociative attachment here is e⁻ + PtCp(OH) → Pt(OH) + Cp⁻, at 1.50 eV. Another is lower in r²SCAN-D4, B2GP-PLYP-D3(BJ) and CCSD(T)."]}, "structures": [{"species": "PtCp(OH)", "spin": "singlet", "spins_relaxed": ["singlet", "triplet"], "electronic_energies_of_other_low_spins_over_this_one_eV": {"triplet": {"ωB97M-V": 0.35, "PBE0-D3(BJ)": 0.39, "r²SCAN-D4": 0.41, "B2GP-PLYP-D3(BJ)": 0.62}}, "in_ωB97X-D3(BJ)": {"parts": [{"part": "Pt", "count": 1, "Hirshfeld_charge_e": 0.26}, {"part": "Cp", "count": 1, "distances_Å": {"Pt–C": [2.074, 2.134, 2.134, 2.768, 2.768]}, "Hirshfeld_charge_e": 0.0}, {"part": "OH", "count": 1, "distances_Å": {"Pt–O": 1.911}, "Hirshfeld_charge_e": -0.26}], "angles_degrees": {"Cp–Pt–O": [158]}, "zero_point_energy_eV": 2.679, "atoms_Å": "Pt 0.000 0.000 0.000; C 2.097 0.903 -1.566; C 2.301 -0.428 -1.478; C 1.961 -0.838 -0.076; C 1.909 0.342 0.735; C 1.622 1.369 -0.222; H 2.167 1.532 -2.454; H 2.573 -1.116 -2.279; H 2.110 -1.848 0.310; H 1.964 0.422 1.820; H 1.454 2.418 0.028; O -1.870 -0.304 -0.249; H -2.127 -0.403 -1.175"}}, {"species": "PtCp(OH)⁺", "spin": "doublet", "⟨S²⟩_in_ωB97M-V": 0.75, "spins_relaxed": ["doublet", "quartet"], "starts_relaxed": {"by the learned potential": 32, "by DFT": 3}, "in_ωB97X-D3(BJ)": {"parts": [{"part": "Pt", "count": 1, "Hirshfeld_charge_e": 0.56, "Hirshfeld_spin": 0.58}, {"part": "Cp", "count": 1, "distances_Å": {"Pt–C": [2.152, 2.155, 2.209, 2.301, 2.303]}, "Hirshfeld_charge_e": 0.53, "Hirshfeld_spin": 0.31}, {"part": "OH", "count": 1, "distances_Å": {"Pt–O": 1.856}, "Hirshfeld_charge_e": -0.09, "Hirshfeld_spin": 0.11}], "angles_degrees": {"Cp–Pt–O": [164]}, "zero_point_energy_eV": 2.677, "atoms_Å": "Pt 0.000 0.000 0.000; C 1.795 0.910 -1.119; C 2.007 -0.468 -1.024; C 1.948 -0.825 0.395; C 1.840 0.366 1.166; C 1.604 1.420 0.240; H 1.699 1.495 -2.034; H 2.110 -1.173 -1.850; H 2.052 -1.836 0.792; H 1.807 0.437 2.253; H 1.391 2.460 0.495; O -1.771 -0.318 -0.454; H -2.128 -0.447 -1.345"}}, {"species": "PtCp(OH)⁻", "spin": "doublet", "⟨S²⟩_in_ωB97M-V": 0.78, "starts_relaxed": {"by the learned potential": 28, "by DFT": 3}, "in_ωB97X-D3(BJ)": {"parts": [{"part": "Pt", "count": 1, "Hirshfeld_charge_e": 0.01, "Hirshfeld_spin": 0.55}, {"part": "Cp", "count": 1, "distances_Å": {"Pt–C": [2.166, 2.167, 2.876, 2.878, 3.237]}, "Hirshfeld_charge_e": -0.6, "Hirshfeld_spin": 0.36}, {"part": "OH", "count": 1, "distances_Å": {"Pt–O": 1.979}, "Hirshfeld_charge_e": -0.4, "Hirshfeld_spin": 0.09}], "angles_degrees": {"Cp–Pt–O": [158]}, "zero_point_energy_eV": 2.575, "atoms_Å": "Pt 0.000 0.000 0.000; C 2.500 -0.931 -1.074; C 2.983 -1.239 0.211; C 2.664 -0.175 1.074; C 1.970 0.843 0.324; C 1.867 0.366 -1.036; H 2.550 -1.578 -1.954; H 3.433 -2.190 0.510; H 2.863 -0.136 2.149; H 1.880 1.885 0.641; H 1.686 0.986 -1.917; O -1.882 -0.517 0.323; H -1.866 -1.428 0.642"}}], "notes_on_the_results": {"doubts": ["ωB97M-V is 0.58 eV from CCSD(T) for e⁻ + PtCp(OH) → Pt(OH)⁺ + Cp + 2 e⁻ (and over 0.35 eV for 1 more threshold), so the main value is unsure.", "The triplet of PtCp⁺ lies too close to its singlet to be sure of its spin.", "In ωB97M-V, PtCp(OH) at the anion's structure is a mixture of spins (⟨S²⟩ is 0.18, against 0.00 for a pure singlet), and no energy is corrected for that."]}, "run_times": ["ωB97X-D3(BJ) relaxations of a neutral species, with its vibrations, and its single points in four functionals and with spin–orbit coupling, and its ions at that structure, its Hartree–Fock orbitals and its dipole in small fields, in PySCF, 2 runs (11 to 13 atoms): 937 to 1,677 s each on 8 vCPUs (AMD EPYC).", "CCSD(T) in a quadruple-zeta basis, in PySCF, 6 runs (13 atoms): 603 to 4,820 s each on 32 vCPUs (AMD EPYC, Intel Xeon).", "search over the ions' shapes, conformers and spins, with the learned potential OrbMol-v2, 4 runs (3 to 13 atoms): 15 to 72 s each on 4 vCPUs (AMD EPYC).", "ωB97X-D3(BJ) relaxations of a cation, with its vibrations, and its single points in four functionals and with spin–orbit coupling, in PySCF, 2 runs (11 to 13 atoms): 701 to 1,231 s each on 8 vCPUs (AMD EPYC).", "ωB97X-D3(BJ) relaxations of an anion, with its vibrations, and its single points in four functionals and with spin–orbit coupling, in PySCF, 2 runs (11 to 13 atoms): 1,179 to 1,738 s each on 8 vCPUs (AMD EPYC, Intel Xeon).", "search over shapes, conformers and spins, with the learned potential OrbMol-v2 (3 atoms): 11 s on 4 vCPUs (AMD EPYC).", "ωB97X-D3(BJ) relaxations of a neutral species, with its vibrations, and its single points in four functionals and with spin–orbit coupling, and its ions at that structure, its Hartree–Fock orbitals and its dipole in small fields, in PySCF, 3 runs (2 to 10 atoms): 21 to 519 s each on 4 vCPUs (AMD EPYC).", "CCSD(T) in a quadruple-zeta basis, in PySCF, 6 runs (3 to 10 atoms): 74 to 487 s each on 8 vCPUs (AMD EPYC, Intel Xeon).", "ωB97X-D3(BJ) relaxations of a cation, with its vibrations, and its single points in four functionals and with spin–orbit coupling, in PySCF, 3 runs (2 to 10 atoms): 16 to 537 s each on 4 vCPUs (AMD EPYC).", "ωB97X-D3(BJ) relaxations of an anion, with its vibrations, and its single points in four functionals and with spin–orbit coupling, in PySCF, 3 runs (2 to 10 atoms): 16 to 441 s each on 4 vCPUs (AMD EPYC).", "CCSD(T) in a quadruple-zeta basis, in PySCF, 6 runs (11 atoms): 468 to 2,737 s each on 16 vCPUs (AMD EPYC, Intel Xeon).", "CCSD(T) in a quadruple-zeta basis, in PySCF, 3 runs (2 atoms): 8 s each on 4 vCPUs (AMD EPYC).", "a repeat of two charges' ωB97M-V single points, for the orbital between them, in PySCF (13 atoms): 276 s on 8 vCPUs (AMD EPYC)."]}